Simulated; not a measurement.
{"formula": "BN", "space_group": "F-43m", "property": "a dopant's or impurity's charge states, levels and formation energy", "of": {"defect": "Re on B's site"}, "series": ["Guests on B's site in BN (F-43m)", "Re on B's site in different crystals"], "results": {"r²SCAN": {"method": {"name": "r²SCAN supercell at one k-point, searched from several starting structures in PBEsol, corrected for its size, and set against HSE06's band edges", "program": "VASP 6.6.1 for the supercells and the alignment of the band edges, and our DFT code for the host's permittivities, gap in HSE06 and competing phases, with our own scripts for the search, the relaxations and the size correction", "known_error": "As it's run here, against 33 measured levels of 4d and 5d metals on a site (21 in Si or Ge), this method was 0.18 eV off on average, or 14% of the gap (35% at worst), and mostly too high, where guessing mid-gap is 26% off. Any that it didn't find in the gap (5) count as at its edge. That passed our mark. The tests of the method as it's run here weren't blind: the calculation, and our rules for which values count, were refined after results on those cases had been seen, though nothing was fitted to them. Formation energies were checked only for 8 interstitial 3d metals in Si, and were 0.43 eV (16%) from measured ones on average, and mostly too low.", "formation_energies": "They are VASP's, and aren't shifted to our DFT code's, since no repeat in that code gave one. Only one of the host's elements is set by our DFT code's formation energy of the host. VASP's PAW files here are lighter, and on 247 binary compounds such files' formation energies differed from our DFT code's by 2% on average, but by up to 0.6 eV an ion in oxides."}, "values": {"stable_charges": null, "transition_levels": null, "formation_energy_with_fermi_level_at_valence_band_top_eV": null, "formation_energy_with_fermi_level_in_mid_gap_eV": null}}, "HSE06": {"method": {"name": "HSE06 supercell at one k-point, with the atoms relaxed from where r²SCAN left them after a search in PBEsol, and corrected for its size", "program": "Our DFT code, after the semilocal runs in VASP 6.6.1, with our own scripts for the search, the relaxations and the size correction", "known_error": "As it's run here, against 33 measured levels of 4d and 5d metals on a site (21 in Si or Ge), this method was 0.12 eV off on average, or 10% of the gap (32% at worst), and mostly too high, where guessing mid-gap is 26% off. Any that it didn't find in the gap (6) count as at its edge. That passed our mark. The tests of the method as it's run here weren't blind: the calculation, and our rules for which values count, were refined after results on those cases had been seen, though nothing was fitted to them."}, "values": {"stable_charges": null, "transition_levels": null}}, "DD-RSH-CAM": {"method": {"name": "DD-RSH-CAM supercell at one k-point, with the atoms relaxed from where r²SCAN left them after a search in PBEsol, and corrected for its size", "program": "Our DFT code, after the semilocal runs in VASP 6.6.1, with our own scripts for the search, the relaxations and the size correction", "known_error": "As it's run here, against 31 measured levels of 4d and 5d metals on a site (21 in Si or Ge), this method was 0.17 eV off on average, or 13% of the gap (32% at worst), and mostly too high, where guessing mid-gap is 25% off. Any that it didn't find in the gap (6) count as at its edge. That passed our mark. It gave no value for 2 more. The tests of the method as it's run here weren't blind: the calculation, and our rules for which values count, were refined after results on those cases had been seen, though nothing was fitted to them."}, "values": {"stable_charges": null, "transition_levels": null}}}, "explaining_quantities": {"about": "These are for the first supercell, and the charges that came out stable, except those whose energy is only an estimate. Each functional relaxes from the last one's structure, and stops once it's predicted to gain under 8 meV more (16 in r²SCAN, after its first step), so distances may be a few hundredths of an Å off its own minimum, or still the last one's. One k-point can split bonds that should be equal, by as much as 6% for a soft centre in a narrow gap, and so a splitting of that size doesn't show a real distortion. A guest's move off its site may be false too. Orbitals are Kohn–Sham ones at the supercell's one k-point, which misses the band edges, and count from that functional's own valence-band top with no correction for the cell's charge, so they aren't transition levels. The nearest atoms needn't all be bonded.", "host_band_edges_on_r²SCAN's_structure_with_the_mean_potentials_aligned": {"r²SCAN": {"valence_band_top_eV": 0.0, "conduction_band_bottom_eV": 4.98}, "HSE06": {"valence_band_top_eV": -0.7, "conduction_band_bottom_eV": 5.09}}, "r²SCAN": {"moments_and_shares": "within VASP's atomic spheres", "nearest_atoms_of_the_replaced_atom_Å": {"N": [1.56, 1.56, 1.56, 1.56]}, "by_charge": {"+2": {"is_settled": false, "nearest_atoms_Å": {"N": [1.83, 1.83, 1.84, 1.84]}, "guest_off_its_site_Å": 0.03, "largest_move_of_a_host_atom_Å": 0.28, "the_cell's_moment_μB": 2, "moment_on_the_guest_μB": 1.63, "highest_filled_orbital": {"eV": -0.2, "percent_on_the_guest": 62}, "lowest_empty_orbital": {"eV": 1.73, "percent_on_the_guest": 76}}, "+1": {"is_settled": false, "nearest_atoms_Å": {"N": [1.85, 1.86, 1.86, 1.87]}, "guest_off_its_site_Å": 0.02, "largest_move_of_a_host_atom_Å": 0.31, "the_cell's_moment_μB": 1, "moment_on_the_guest_μB": 0.85, "highest_filled_orbital": {"eV": 2.1, "percent_on_the_guest": 80}, "lowest_empty_orbital": {"eV": 2.64, "percent_on_the_guest": 80}}, "0": {"is_settled": false, "nearest_atoms_Å": {"N": [1.87, 1.88, 1.88, 1.88]}, "guest_off_its_site_Å": 0.01, "largest_move_of_a_host_atom_Å": 0.33, "the_cell's_moment_μB": 0, "highest_filled_orbital": {"eV": 3.14, "percent_on_the_guest": 82}, "lowest_empty_orbital": {"eV": 4.88, "percent_on_the_guest": 54}}, "-1": {"is_settled": false, "nearest_atoms_Å": {"N": [1.84, 1.92, 1.93, 1.94]}, "guest_off_its_site_Å": 0.19, "largest_move_of_a_host_atom_Å": 0.46, "the_cell's_moment_μB": 1, "moment_on_the_guest_μB": 0.45, "highest_filled_orbital": {"eV": 4.52, "percent_on_the_guest": 59}, "lowest_empty_orbital": {"eV": 5.2, "percent_on_the_guest": 50}}}}, "HSE06": {"moments_and_shares": "Hirshfeld's and Voronoi's, in our DFT code", "nearest_atoms_of_the_replaced_atom_Å": {"N": [1.56, 1.56, 1.56, 1.56]}, "by_charge": {"+2": {"is_settled": false, "nearest_atoms_Å": {"N": [1.82, 1.82, 1.83, 1.83]}, "guest_off_its_site_Å": 0.03, "largest_move_of_a_host_atom_Å": 0.28, "the_cell's_moment_μB": 2, "moment_on_the_guest_μB": 1.4, "highest_filled_orbital": {"eV": -0.33, "percent_on_the_guest": 38}, "lowest_empty_orbital": {"eV": 2.71, "percent_on_the_guest": 59}}, "+1": {"is_settled": false, "nearest_atoms_Å": {"N": [1.84, 1.85, 1.85, 1.86]}, "guest_off_its_site_Å": 0.02, "largest_move_of_a_host_atom_Å": 0.29, "the_cell's_moment_μB": 1, "moment_on_the_guest_μB": 0.72, "highest_filled_orbital": {"eV": 1.89, "percent_on_the_guest": 61}, "lowest_empty_orbital": {"eV": 3.76, "percent_on_the_guest": 61}}, "0": {"is_settled": false, "nearest_atoms_Å": {"N": [1.87, 1.87, 1.87, 1.87]}, "guest_off_its_site_Å": 0.01, "largest_move_of_a_host_atom_Å": 0.31, "the_cell's_moment_μB": 0, "highest_filled_orbital": {"eV": 3.02, "percent_on_the_guest": 62}, "lowest_empty_orbital": {"eV": 5.78, "percent_on_the_guest": 26}}, "-1": {"is_settled": false, "nearest_atoms_Å": {"N": [1.83, 1.91, 1.92, 1.93]}, "guest_off_its_site_Å": 0.2, "largest_move_of_a_host_atom_Å": 0.45, "the_cell's_moment_μB": 1, "moment_on_the_guest_μB": 0.42, "highest_filled_orbital": {"eV": 4.79, "percent_on_the_guest": 34}, "lowest_empty_orbital": {"eV": 6.15, "percent_on_the_guest": 21}}}}, "DD-RSH-CAM": {"moments_and_shares": "Hirshfeld's and Voronoi's, in our DFT code", "nearest_atoms_of_the_replaced_atom_Å": {"N": [1.56, 1.56, 1.56, 1.56]}, "by_charge": {"+2": {"is_settled": false, "nearest_atoms_Å": {"N": [1.82, 1.82, 1.83, 1.83]}, "guest_off_its_site_Å": 0.03, "largest_move_of_a_host_atom_Å": 0.27, "the_cell's_moment_μB": 2, "moment_on_the_guest_μB": 1.43, "highest_filled_orbital": {"eV": -0.38, "percent_on_the_guest": 0}, "lowest_empty_orbital": {"eV": 3.66, "percent_on_the_guest": 59}}, "+1": {"is_settled": false, "nearest_atoms_Å": {"N": [1.84, 1.85, 1.85, 1.85]}, "guest_off_its_site_Å": 0.02, "largest_move_of_a_host_atom_Å": 0.29, "the_cell's_moment_μB": 1, "moment_on_the_guest_μB": 0.74, "highest_filled_orbital": {"eV": 1.81, "percent_on_the_guest": 60}, "lowest_empty_orbital": {"eV": 4.66, "percent_on_the_guest": 60}}, "0": {"is_settled": false, "nearest_atoms_Å": {"N": [1.87, 1.87, 1.87, 1.87]}, "guest_off_its_site_Å": 0.01, "largest_move_of_a_host_atom_Å": 0.31, "the_cell's_moment_μB": 0, "highest_filled_orbital": {"eV": 2.9, "percent_on_the_guest": 62}, "lowest_empty_orbital": {"eV": 6.63, "percent_on_the_guest": 24}}, "-1": {"is_settled": false, "nearest_atoms_Å": {"N": [1.83, 1.92, 1.93]}, "guest_off_its_site_Å": 0.18, "largest_move_of_a_host_atom_Å": 0.44, "the_cell's_moment_μB": 1, "moment_on_the_guest_μB": 0.43, "highest_filled_orbital": {"eV": 4.96, "percent_on_the_guest": 34}, "lowest_empty_orbital": {"eV": 7.0, "percent_on_the_guest": 17}}}}}, "structure": {"host": {"relaxed_in": "r²SCAN", "relaxed_by": "our DFT code", "cell": {"a": 3.61}, "sites": [["B", "4a", 0, 0, 0], ["N", "4c", 0.25, 0.25, 0.25]], "starting_structure": "a measured one from the Crystallography Open Database"}, "defect_in_r²SCAN": {"supercell_vectors_Å": [[-7.219, 0.0, 7.219], [0.0, 7.219, 7.219], [-7.219, 7.219, 0.0]], "the_16_nearest_atoms_from_the_guest_by_charge_Å": {"+2, not settled": [["N", 1.07, 1.07, 1.03], ["N", -1.07, -1.07, 1.03], ["N", 1.05, -1.05, -1.09], ["N", -1.05, 1.05, -1.09], ["B", -1.88, 0.0, 1.84], ["B", 1.88, 0.0, 1.84], ["B", 0.0, -1.88, 1.85], ["B", 0.0, 1.88, 1.85], ["B", -1.87, 1.87, -0.03], ["B", 1.87, -1.87, -0.03], ["B", -1.87, -1.87, -0.04], ["B", 1.87, 1.87, -0.03], ["B", -1.87, 0.0, -1.9], ["B", 1.87, 0.0, -1.9], ["B", 0.0, -1.87, -1.9], ["B", 0.01, 1.87, -1.9]], "+1, not settled": [["N", 1.09, 1.06, 1.06], ["N", -1.1, -1.07, 1.06], ["N", 1.08, -1.06, -1.09], ["N", -1.09, 1.06, -1.09], ["B", 0.01, 1.86, 1.84], ["B", -0.02, -1.86, 1.84], ["B", 1.87, 0.01, 1.85], ["B", 1.86, 1.86, 0.0], ["B", 1.86, -1.87, -0.04], ["B", -0.02, 1.85, -1.87], ["B", 0.01, -1.86, -1.87], ["B", -1.88, -0.02, 1.85], ["B", -1.87, 1.86, -0.04], ["B", -1.87, -1.87, -0.01], ["B", 1.86, -0.02, -1.89], ["B", -1.87, 0.01, -1.89]], "0, not settled": [["N", -1.08, -1.08, 1.09], ["N", 1.08, 1.08, 1.09], ["N", -1.09, 1.09, -1.08], ["N", 1.09, -1.09, -1.08], ["B", -1.85, -1.85, 0.04], ["B", -1.86, 0.03, -1.84], ["B", -0.03, 1.86, -1.84], ["B", 1.85, 1.85, 0.04], ["B", 0.03, -1.86, -1.85], ["B", 1.86, -0.03, -1.85], ["B", -1.85, -0.03, 1.86], ["B", -0.03, -1.85, 1.86], ["B", -1.86, 1.86, -0.02], ["B", 0.03, 1.85, 1.86], ["B", 1.85, 0.03, 1.87], ["B", 1.86, -1.86, -0.02]], "-1, not settled": [["N", -1.08, 1.09, -1.02], ["N", 1.19, -1.19, -0.92], ["N", -0.95, -1.16, 1.22], ["N", 1.17, 0.96, 1.21], ["B", -1.79, -0.05, -1.73], ["B", 0.06, 1.8, -1.73], ["B", -1.77, 1.78, 0.12], ["B", 0.14, -1.94, -1.68], ["B", 1.94, -0.13, -1.68], ["B", -1.72, -1.93, 0.18], ["B", 1.93, 1.74, 0.18], ["B", -1.72, -0.12, 1.98], ["B", 0.13, 1.73, 1.98], ["B", 1.93, -1.92, 0.12], ["B", 0.08, -1.92, 1.97], ["B", 1.92, -0.07, 1.97]]}}}, "notes": {"on all the methods": ["Charges from +4 to −4 were calculated, in a supercell of 128 atoms whose images lie 10.2 Å apart. There, at one mean-value k-point, away from Γ, VASP relaxed 39 defect structures with PBEsol, and then, with r²SCAN, the best at each charge that the defect held. A relaxation stops, often at its first step in the second functional, once it is predicted to gain under 4 meV more in the first or 8 meV in the second (16 after its first step), and that gain is counted. One that runs out of steps may have up to 50 meV left. The size correction (after Kumagai and Oba) uses a static permittivity of 6.9.", "Only the nearest neighbours are listed, so longer bonds may be left out.", "Every value leaves out spin–orbit coupling, which in r²SCAN hardly changes the host's gap. It is strong in the 5d shell of Re, so any level or spin that involves that shell is less sure.", "The host was relaxed with its symmetry kept. On a coarser k-mesh that both codes took, VASP's gap with the supercell's PAW files differs from our DFT code's in HSE06 by −0.008 eV (−0.1%), and in DD-RSH-CAM by −0.005 eV (−0.1%).", "DD-RSH-CAM's share of exact exchange comes from the electronic permittivity in r²SCAN, and wasn't made self-consistent. Fitted to the screening in the random-phase approximation on r²SCAN's bands, its inverse range is 1.65 Å⁻¹.", "The search can miss a lower structure. In the quickest 59 settled defects of a random sample, twelve further random starting structures at each charge that they held lowered the least energy at some Fermi level by over 0.1 eV in 8, in r²SCAN's first supercell, and by up to 1.3 eV (26% of that gap). This record's search had no such random structures.", "To scale any error here, 0.1 eV is 1.7% of this crystal's gap in HSE06. The tests and other runs of ours that the methods' notes cite mostly used earlier builds of the programs."], "on r²SCAN": ["The band edges are HSE06's, by our DFT code, 5.8 eV apart, with the top placed by VASP. Aligned by the mean electrostatic potential, HSE06's valence-band top lies 0.70 eV below r²SCAN's, and its conduction-band bottom 0.11 eV above r²SCAN's, whose gap is 4.98 eV with the supercell's settings. Unless it is said below, a deep level stays put while those edges move, so its depth changes by that edge's shift.", "The defect's levels aren't settled, since at a charge of +4 a run didn't finish or didn't settle.", "The study goes on without counting those runs of the defect, so none of the numbers below is settled.", "At a charge of +2, with two unpaired electrons and 81% of the atoms' spin on one Re, it has 4 N at 1.83 Å, where B had 4 N at 1.56 Å. At a charge of +1, with one unpaired electron and 85% of the atoms' spin on one Re, it has 4 N at 1.86 Å, where B had 4 N at 1.56 Å. At a charge of 0, it has 4 N at 1.88 Å, where B had 4 N at 1.56 Å. At a charge of −1, with one unpaired electron and 65% of the atoms' spin on one Re, it has 4 N at 1.84 to 1.94 Å, where B had 4 N at 1.56 Å.", "Its luminescence isn't settled, since its levels aren't, so these numbers are only for information. The atoms then move, by 0.5 amu^½ Å in mass-weighted distance, and give 0.38 eV to phonons, so the emission peaks at 2.90 eV. Of that relaxation, 0.17 eV is the correction for the cell's size, mostly for the ions' polarisation beyond it. The motion and its forces are only those within the cell. By the forces that set off that motion, the phonons' mean energy is 134 meV, and so the Huang–Rhys factor is 2.8. That makes the band 0.53 eV wide at half its height in the cold, and 0.53 eV at 300 K. The two states' parabolas cross 5.6 eV up, which is the classical barrier to capture without light. Any error in HSE06's gap passes into these energies.", "At a charge of +4 at least one starting structure didn't settle, or moved atoms too far out for this cell, and is left out. Where Re has a partly filled d or f shell, its levels are less sure, since r²SCAN misplaces such a shell.", "The chemical potentials rest on energies at 0 K in r²SCAN, by our DFT code, of the elements, the host and any competing phases, each relaxed within its symmetry and searched for lower magnetic states in small cells. Those phases were picked from lists of known and predicted crystals by earlier calculations and learned potentials' estimates, so one may have been missed. Unmeasured cells that seem to be only the host with a little of the guest weren't counted."], "on HSE06": ["The defect's levels aren't settled, since at a charge of +4 a run didn't finish or didn't settle. The study goes on without counting those runs of the defect, so none of the numbers below is settled.", "Our DFT code then relaxed the perfect cell and nine of the defect's structures in HSE06, on the same lattice. The perfect cell's atoms hardly moved. The valence-band top is the perfect cell's highest level, moved by HSE06's step from its k-point to the true top, and the gap of 5.8 eV is HSE06's by our DFT code.", "At each structure's end our DFT code searched for a lower electronic state, with the net spin free. The atoms were held in that search, so it can miss a state that is lower only once they have moved. For the states that count it found none more than 0.03 eV lower.", "At a charge of +2, with two unpaired electrons and 70% of the atoms' spin on one Re, it has 4 N at 1.83 Å, where B had 4 N at 1.56 Å. At a charge of +1, with one unpaired electron and 72% of the atoms' spin on one Re, it has 4 N at 1.85 Å, where B had 4 N at 1.56 Å. At a charge of 0, it has 4 N at 1.87 Å, where B had 4 N at 1.56 Å. At a charge of −1, with one unpaired electron and 42% of the atoms' spin on one Re, it has 4 N at 1.83 to 1.93 Å, where B had 4 N at 1.56 Å.", "The defect's own relaxation in HSE06 gained 0.09 eV at +4, 0.03 eV at +3, 0.01 eV at +2, 0.03 eV at +1, 0.01 eV at 0, 0.02 eV at −1, 0.02 eV at −2, 0.03 eV at −3 and 0.03 eV at −4.", "Its luminescence isn't settled, since its levels aren't, so these numbers are only for information. The atoms then move, by 0.5 amu^½ Å in mass-weighted distance, and give 0.37 eV to phonons, so the emission peaks at 2.72 eV. Of that relaxation, 0.17 eV is the correction for the cell's size, mostly for the ions' polarisation beyond it. The motion and its forces are only those within the cell. By the forces that set off that motion, the phonons' mean energy is 134 meV, and so the Huang–Rhys factor is 2.8. That makes the band 0.53 eV wide at half its height in the cold, and 0.53 eV at 300 K. The two states' parabolas cross 4.9 eV up, which is the classical barrier to capture without light. Any error in HSE06's gap passes into these energies.", "At a charge of +4 at least one starting structure didn't settle, or moved atoms too far out for this cell, and is left out. Where Re has a partly filled d or f shell, its levels are less sure, since its starting structures and spins come from semilocal functionals, and a hybrid too can misplace such a shell."], "on DD-RSH-CAM": ["The defect's levels aren't settled, since at a charge of +4 a run didn't finish or didn't settle. The study goes on without counting those runs of the defect, so none of the numbers below is settled.", "Our DFT code then relaxed the perfect cell and eleven of the defect's structures in DD-RSH-CAM, on the same lattice. The perfect cell's atoms hardly moved. The valence-band top is the perfect cell's highest level, moved by DD-RSH-CAM's step from its k-point to the true top, and the gap of 6.5 eV is DD-RSH-CAM's by our DFT code. DD-RSH-CAM's share of exact exchange falls from 100% at short range to 22% at long range, which is the inverse of the crystal's electronic permittivity, and is half way between at 0.3 Å.", "At each structure's end our DFT code searched for a lower electronic state, with the net spin free. The atoms were held in that search, so it can miss a state that is lower only once they have moved. For the states that count it found none more than 0.03 eV lower.", "That puts (+2/+1) 4.04 eV, (+1/0) 2.51 eV and (0/−1) 0.07 eV below HSE06's conduction-band bottom.", "At a charge of +2, with two unpaired electrons and 71% of the atoms' spin on one Re, it has 4 N at 1.82 Å, where B had 4 N at 1.56 Å. At a charge of +1, with one unpaired electron and 74% of the atoms' spin on one Re, it has 4 N at 1.85 Å, where B had 4 N at 1.56 Å. At a charge of 0, it has 4 N at 1.87 Å, where B had 4 N at 1.56 Å. At a charge of −1, with one unpaired electron and 43% of the atoms' spin on one Re, it has 4 N at 1.83 to 1.93 Å, where B had 4 N at 1.56 Å.", "The defect's own relaxation in DD-RSH-CAM gained 0.13 eV at +4, 0.05 eV at +3, 0.01 eV at +2, 0.03 eV at +1, 0.02 eV at 0, 0.02 eV at −1, 0.02 eV at −2, 0.03 eV at −3 and 0.03 eV at −4.", "Its luminescence isn't settled, since its levels aren't, so these numbers are only for information. The atoms then move, by 0.5 amu^½ Å in mass-weighted distance, and give 0.38 eV to phonons, so the emission peaks at 3.11 eV. Of that relaxation, 0.17 eV is the correction for the cell's size, mostly for the ions' polarisation beyond it. The motion and its forces are only those within the cell. By the forces that set off that motion, the phonons' mean energy is 135 meV, and so the Huang–Rhys factor is 2.8. That makes the band 0.54 eV wide at half its height in the cold, and 0.54 eV at 300 K. The two states' parabolas cross 6.3 eV up, which is the classical barrier to capture without light. Any error in DD-RSH-CAM's gap passes into these energies.", "At a charge of +4 at least one starting structure didn't settle, or moved atoms too far out for this cell, and is left out. Where Re has a partly filled d or f shell, its levels are less sure, since its starting structures and spins come from semilocal functionals, and a hybrid too can misplace such a shell."]}, "run_times": ["HSE06 single point, with a search for lower states, in our DFT code, 2 runs (128 atoms): 215 to 861 s each on 8 vCPUs (AMD EPYC).", "HSE06 relaxation, with a search for lower states, in our DFT code, 10 runs (128 atoms): 81 to 3,008 s each on 8 vCPUs (AMD EPYC, Intel Xeon).", "HSE06 band edges of the host in our DFT code (2 atoms): 5 s on 16 vCPUs (AMD EPYC).", "DD-RSH-CAM single point, with a search for lower states, in our DFT code, 2 runs (128 atoms): 271 to 3,733 s each on 8 vCPUs (AMD EPYC, Intel Xeon).", "DD-RSH-CAM relaxation, with a search for lower states, in our DFT code, 12 runs (128 atoms): 178 to 3,769 s each on 8 vCPUs (AMD EPYC, Intel Xeon).", "DD-RSH-CAM band edges of the host in our DFT code (2 atoms): 8 s on 16 vCPUs (AMD EPYC)."]}